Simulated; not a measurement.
{"formula": "BaCuAs2O7", "space_group": "P2_1/c", "property": "altermagnetism and spin splitting", "method": {"name": "r²SCAN+U (U = 3 eV on Cu)", "program": "dft", "known_error": "Its classing of a given order agreed with a second analysis for all 137 antiferromagnets in our tests, so it is as sure as the calculated order and structure."}, "notes": ["These values belong to the calculated collinear order, which may well not be the real one, and another order would have others.", "The remaining notes are on the crystal's structure and ground state.", "In our tests on ten oxides and oxychlorides of divalent Cu, the gap in r²SCAN with a U missed measured ones by 0.4 eV on average, and was from 1.0 too narrow to 0.4 too wide.", "r²SCAN+U can choose the wrong magnetic order, or give one to a crystal that really has none."], "caution": "Some of these results are doubtful; see the notes after them.", "values": {"is_altermagnet": false, "largest_spin_moment_within_a_sphere_μB": 0.73, "best_other_order_less_best_altermagnet_meV_per_magnetic_atom": -0.4}, "structure": {"cell": {"a": 5.781, "b": 8.464, "c": 14.185, "beta": 112.69}, "sites": [["Ba", "4e", -0.0018, 0.1511, 0.2134], ["Cu", "4e", 0.333, 0.6406, 0.6203], ["As", "4e", 0.336, 0.1827, 0.0071], ["As", "4e", 0.4035, 0.0336, 0.6557], ["O", "4e", 0.0981, 0.1593, 0.896], ["O", "4e", 0.1597, 0.0593, 0.6877], ["O", "4e", 0.305, 0.0916, 0.1079], ["O", "4e", 0.3307, 0.1136, 0.5339], ["O", "4e", 0.3349, 0.6241, 0.7624], ["O", "4e", 0.3705, 0.6491, 0.4881], ["O", "4e", 0.4895, 0.6535, 0.1496]], "relaxed_in": "r²SCAN+U (U = 3 eV on Cu)", "starting_structure": "a calculated one from the Materials Project"}, "ground_state": {"method": "r²SCAN+U", "program": "dft", "energy_above_hull_meV_per_atom": 0, "magnetic_order": "antiferromagnetic"}, "notes_on_the_results": {"notes": ["In the calculated order, spins are opposed in all of the Cu–Cu pairs at 4.69 Å and in all at 5.11 Å. The real crystal's pattern can be another.", "It isn't an altermagnet, since an inversion takes one spin's atoms to the other's, which makes the two spins' bands the same at every k-point. Of the orders that were searched, the best altermagnet lies within 0.5 meV per Cu of it, which is too close to rank. That compares the best order of each sort on the structure and k-points of the search's rougher runs, and so leaves out what each gains by relaxing."]}}